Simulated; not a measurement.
{"formula": "InAs", "space_group": "F-43m", "property": "point defect", "of": {"defect": "I on As's site"}, "method": {"name": "HSE06 supercell at one k-point, with the atoms relaxed from where r²SCAN+rVV10 left them after a search in PBEsol, and corrected for its size, with r²SCAN+rVV10's changes of energy in a larger supercell of 128 atoms", "program": "VASP 6.6.1, with our DFT code for the band gap and the permittivities, and pydefect 0.10.1 for the correction", "known_error": "This sort of defect wasn't checked systematically, but donors' levels deeper than 0.1 eV were 0.3 eV from measured ones on average, and anion vacancies' 0.5 eV; those tests had no larger supercell and no relaxation in the hybrid. This method failed a later check on impurities in Ge, which was that check's only host with a gap under 1 eV. It missed 9 of 19 measured levels, and we allowed at most a fifth. With each missed one put at a band edge, it was off by 31% of the gap on average, and a guess of mid-gap by 24%. That leaves out 11 more, which it hadn't settled or hadn't been run for."}, "notes": ["Charges from +2 to 0 were calculated, in a supercell of 54 atoms whose images lie 12.9 Å apart. There, at one mean-value k-point, away from Γ, VASP relaxed eleven defect structures with PBEsol, and then, with r²SCAN+rVV10, the best at each charge that the defect held. A relaxation stops, often at its first step in the second functional, once it is predicted to gain under 4 meV more in the first or 8 meV in the second, and that gain is counted. One that runs out of steps may have up to 50 meV left. The size correction (after Kumagai and Oba) uses a static permittivity of 14.9, from our DFT code's perturbation theory with r²SCAN. That functional gives this crystal a direct gap of only 0.15 eV, so the permittivity is a rough one, from a coarse k-mesh that avoids the points of high symmetry.", "A shallow level's depth isn't the hybrid's own, since the model takes its mass and permittivity from the study in r²SCAN."], "caution": "Some of these results are doubtful; see the notes after them.", "structure": {"cell": {"a": 6.082}, "sites": [["In", "4a", 0, 0, 0], ["As", "4c", 0.25, 0.25, 0.25]], "relaxed_in": "r²SCAN+rVV10", "starting_structure": "a measured one from the Crystallography Open Database"}, "values": {"host_band_gap_eV": 0.43, "stable_charges": [2, 1, 0], "further_charges_may_be_stable": true, "transition_levels": [{"charges": "+2/+1", "above_valence_band_eV": 0.41, "below_conduction_band_eV": 0.01, "kind": "shallow donor"}, {"charges": "+1/0", "above_valence_band_eV": 0.43, "below_conduction_band_eV": 0.0, "kind": "shallow donor"}]}, "ground_state": {"method": "r²SCAN+rVV10", "program": "our DFT code", "energy_above_hull_meV_per_atom": 0, "magnetic_order": "none"}, "notes_on_the_results": {"notes": ["VASP then relaxed the perfect cell and three of the defect's structures in HSE06, on the same lattice but without dispersion forces. The perfect cell's atoms hardly moved. The valence-band top is the perfect cell's highest level, moved by r²SCAN's step from its k-point to the true top, and the gap of 0.4 eV is HSE06's by our DFT code.", "With r²SCAN+rVV10, VASP also relaxed the states that are stable or nearly so in a larger supercell, of 128 atoms whose images lie 17.2 Å apart, and corrected them likewise. That changed their energies by −0.04 eV at +2. HSE06 wasn't run in that cell, and its energies at those charges are given the same changes.", "As the Fermi level rises through the gap, the defect's charge goes from +2 to +1, then 0. (+2/+1) is shallow: no deeper state of its electron was found, and a hydrogen-like model with a calculated band mass of 0.046 free-electron masses binds it by roughly 0.011 eV. (+1/0) is shallow: no deeper state of its electron was found, and a hydrogen-like model with a calculated band mass of 0.046 free-electron masses binds it by under 0.01 eV. No negative state was found to be stable in the gap.", "Counting from the valence-band top, the study from r²SCAN+rVV10's energies, in the same gap, has (+2/+1) shallow, about 0.011 eV from the conduction-band bottom by a hydrogen-like model; (+1/0) shallow, under 0.01 eV from the conduction-band bottom by a hydrogen-like model.", "At a charge of +2, it has 4 In at 3.01 to 3.08 Å, where As had 4 In at 2.63 Å.", "The defect's own relaxation in HSE06 gained 0.01 eV at +2, 0.01 eV at +1 and 0.01 eV at 0.", "No run was made at a negative charge, since the search stops where PBEsol shows no level of the defect's own for more electrons, so such a state isn't ruled out.", "With so narrow a gap in r²SCAN the bands are far from parabolic, so the band mass is rough, and so is a shallow level's depth. Only the nearest neighbours are listed, so longer bonds may be left out.", "The functionals r²SCAN+rVV10, HSE06 and DD-RSH-CAM agree that this defect can turn positive (a donor level), and that it is stable at a charge of +2, +1 and 0. A level counts here however deep it is, and needn't dope the crystal. Further charges may be stable in each. Of the levels that can be compared, (+2/+1) differs most: r²SCAN+rVV10, HSE06 and DD-RSH-CAM make it shallow by the same hydrogen-like model, and differ by 3% of the gap. These results aren't independent: each hybrid starts from r²SCAN+rVV10's structures and spins and tries no other charge, and r²SCAN+rVV10 takes HSE06's band edges.", "The remaining notes are on the crystal's structure and ground state.", "In r²SCAN+rVV10, a gap as narrow as this crystal's is often half the real one, or less."]}, "run_times": {"this_property": ["Our DFT code, r²SCAN single point, 2 runs (2 atoms): 2 s (6×6×6 k-mesh) and 6 s (9×9×9 k-mesh) on 4 vCPUs (AMD EPYC 9R45).", "Our DFT code, r²SCAN single point with band energies, 4 runs (2 atoms, 7×7×7 k-mesh): from 3 s (bands at 2 k-points) to 5 s (bands at 4 k-points) on 4 vCPUs, summing to 16 s.", "Our DFT code, HSE06 single point with band energies, 2 runs (2 atoms, 7×7×7 k-mesh): 5 s (bands at 1 k-point) and 17 s (bands at 2 k-points) on 16 vCPUs (AMD EPYC).", "Our DFT code, r²SCAN DFPT permittivity and Born charges with their ground state (2 atoms, 5×5×5 k-mesh): 16 s on 4 vCPUs (Intel Xeon Platinum 8488C).", "Our DFT code, r²SCAN DFPT Γ-point phonons with their ground state (2 atoms, 5×5×5 k-mesh): 31 s on 4 vCPUs (Intel Xeon Platinum 8259CL).", "pydefect, finite-size charge corrections, 12 runs: 1 to 3 s each on 4 vCPUs (AMD EPYC), summing to 28 s.", "Its runs, timed or not, include those on the perfect crystal, and the semilocal search for the defect's structures."]}}